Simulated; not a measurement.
{"material": "amorphous Al₂O₃", "defect": "Sn in place of Al", "method": "These results are calculated by density functional theory, in the hybrid HSE06 unless a key names another functional. The film is modelled by 6 periodic cells, with no surface, which were chosen from 8 for a low energy and a wide gap. First the learned potential PET-MAD-S 1.6 quenched them from the melt at about 60 K/ps, with springs to keep hot anions from pairing. r²SCAN then aged each by keeping whichever of over 100 local disturbances lowered it, and r²SCAN+rVV10 relaxed it to zero stress. Plain r²SCAN then relaxed its atoms once more. Each site is a random Al atom of a cell. The film only relaxes about the defect, and isn't melted or annealed with it, so an impurity that was there during growth may be bonded otherwise. Our plane-wave PAW DFT code relaxed each charge at fixed volume and spin, first in r²SCAN (500 eV) from distorted starts and from the neighbouring charges' structures, and then in HSE06 (450 eV) from the best of those, at the k-point (¼, ¼, ¼), with Γ too for the band edges. Spin–orbit coupling and zero-point motion are left out. Charged cells have Kumagai and Oba's correction, and vertical levels that of Gake et al., both in our own code, with the film's dielectric constants from perturbation theory in r²SCAN, at Γ in one to three of its cells.", "known_error": "In our tests, mostly on vacancies, H and main-group guests in oxides and nitrides, a site's thermodynamic level in HSE06 moved by 0.05 eV in VASP at the same structures (root mean square), by 0.2 in a cell four times as large, and by 0.2 with 60% more starts, which moved a mean of six sites by 0.1. Most hardly moved, and a few by 1 eV or more. Those starts moved HSE06's vertical levels by 0.4 eV, and formation energies in both HSE06 and r²SCAN by 0.2, apart from two sites in Si₃N₄. Where we compared them, HSE06's gaps of such cells lay from about 1.5 eV under measured ones (SiO₂ and AlN) to about 1 over (Nb₂O₅), so whether a level near an edge is in a real film's gap isn't settled.", "check_against_measurements": "In HSE06, eleven vertical levels in amorphous oxides were 0.9 eV from measured absorption, photoemission and detrapping energies (root mean square), which misses our bar of 0.6, though an absorption also has the attraction that these leave out. The error in a change was 1.2 eV, against 2.1 for predicting none. HSE06's thermodynamic levels in two silicate glasses failed against redox potentials in melts: under 80% of pairs were in order, and changes were worse than predicting none. A melt compensates each charge and these cells don't, and the errors follow the defect's charge, by about 1 eV for each unit.", "definitions": "A level is the Fermi level at which two relaxed charges are equal in energy, whatever barrier lies between them. A vertical level keeps the atoms of its first charge, and has no attraction between electron and hole. Each method's edges are its own highest filled and lowest empty levels of the same cell with nothing added. They can be tail states, and they and the film's own traps can lie on the miscoordinated atoms that a fast quench leaves. U is the level at which a charge gains an electron less that at which it loses one. It is given only at sites where every carrier is on or beside the defect, and the spin on the Sn changes in both steps with no bond between anions made or broken, so its mean needn't be the difference of the mean levels. A carrier counts as spread if under about half of it lies in a sphere of 15 atoms' volume. So small a cell can't hold a shallow, hydrogen-like state. A state with no unpaired electron is spin-restricted. Each method has its own state of each charge, which is the lowest that it found, except that one with a spread carrier has to be 0.7 eV lower to count, and one with a carrier trapped elsewhere 0.5 eV. Charges that weren't tried can be lower, as the film itself can trap further carriers. A bond is any contact within 0.45 Å of the covalent radii's sum that no third atom bridges at over 80°. Formation energies have the Fermi level at the method's own valence edge, and exchange atoms with grey Sn and fcc Al. They leave out what the glass itself gained, where undoing the defect shows a gain. If the Sn held all the change, its formal valence would be the charge plus 3. An atom's spin or share is that in its Voronoi cell.", "charges_tried": ["+1", "0", "−1"], "site": "3 of 6", "place_angstrom": [6.01, 8.45, 6.64], "bonds_of_the_Al_that_was_there_in_r2scan": "O at 1.75, O at 1.78, O at 1.81, O at 1.88 Å", "the_host_cells_atoms_by_number_of_bonds_in_r2scan": {"Al": {"4": 24, "5": 19, "6": 1}, "O": {"2": 4, "3": 59, "4": 3}}, "structure_before_relaxing_made_from_the_r2scan_host": {"lattice_angstrom": [[10.36, -0.039, 0.271], [-0.034, 10.699, -0.003], [0.277, 0.0, 10.578]], "positions_angstrom": {"Al1": [6.64, 3.49, 2.89], "Al2": [4.87, 0.6, 7.61], "Al3": [2.27, 4.06, 1.76], "Al4": [3.29, 3.56, 9.6], "Al5": [0.26, 8.84, 6.88], "Al6": [3.86, 2.22, 3.16], "Al7": [3.17, 7.87, 3.93], "Al8": [5.97, -0.2, 2.23], "Al9": [10.06, 8.43, 10.14], "Al10": [8.07, 2.17, 9.55], "Al11": [4.71, -0.04, 4.65], "Al12": [8.14, 10.13, 8.16], "Al13": [0.46, 6.26, 5.13], "Al14": [3.46, 5.35, 4.43], "Al15": [5.37, 5.02, 0.51], "Al16": [1.55, 4.8, 7.58], "Al17": [7.13, 4.72, 5.48], "Al18": [10.1, 0.79, 10.67], "Al19": [1.89, 7.46, 0.78], "Al20": [8.29, 7.27, 4.02], "Al21": [7.85, 9.95, 4.78], "Al22": [5.95, 6.98, 3.01], "Al23": [2.87, 0.37, 9.79], "Al24": [0.23, 5.87, 2.11], "Al25": [1.54, 1.74, 7.71], "Al26": [4.91, 2.13, 0.48], "Al27": [2.73, 7.64, 8.69], "Al28": [7.89, 6.03, 0.9], "Al29": [8.56, 1.35, 2.71], "Al30": [9.77, 3.57, 4.16], "Al31": [2.48, 9.98, 6.29], "Al32": [5.62, 10.11, 9.77], "Al33": [0.95, 1.42, 2.79], "Al34": [4.57, 7.96, 0.97], "Al35": [2.71, 10.08, 2.18], "Al36": [9.54, 3.67, 7.27], "Al37": [4.51, 5.61, 7.4], "Al38": [10.14, 9.27, 2.44], "Al39": [4.81, 3.06, 5.75], "Al40": [7.15, 7.49, 9.43], "Al41": [9.93, 0.85, 5.75], "Al42": [10.46, 4.06, 10.46], "Al43": [6.22, 3.58, 8.28], "O44": [9.73, 6.1, 3.99], "O45": [8.01, 3.18, 8.09], "O46": [0.76, 10.31, 5.93], "O47": [9.71, 9.16, 8.56], "O48": [5.12, 10.07, 6.33], "O49": [7.03, 6.0, 4.34], "O50": [5.39, 2.39, 2.24], "O51": [5.5, 8.72, 2.36], "O52": [8.98, 8.91, 3.73], "O53": [2.1, 6.56, 4.51], "O54": [1.24, 0.91, 9.28], "O55": [1.8, 3.81, 10.6], "O56": [6.08, 3.57, 4.6], "O57": [1.96, 5.85, 1.54], "O58": [8.75, 4.0, 5.64], "O59": [3.99, 3.88, 0.65], "O60": [2.33, 10.07, 0.54], "O61": [8.89, 0.64, 4.27], "O62": [9.52, 5.29, 1.0], "O63": [4.83, 7.33, 7.3], "O64": [8.72, 0.54, 9.47], "O65": [9.81, 9.76, 0.74], "O66": [3.24, 9.4, 4.8], "O67": [7.5, 0.5, 1.72], "O68": [6.82, 5.84, 10.0], "O69": [4.52, 6.76, 4.11], "O70": [0.61, 4.18, 2.72], "O71": [6.48, 0.24, 8.48], "O72": [6.27, 4.9, 6.99], "O73": [6.35, -0.06, 4.04], "O74": [3.4, 4.04, 3.31], "O75": [10.36, 2.04, 7.15], "O76": [5.26, 6.37, 12.15], "O77": [8.5, 10.51, 6.46], "O78": [2.94, 0.8, 7.09], "O79": [3.82, 1.87, 9.85], "O80": [7.62, 7.09, 2.31], "O81": [2.41, 2.12, 2.14], "O82": [4.13, 1.72, 4.85], "O83": [1.13, 10.33, 2.92], "O84": [2.72, 6.01, 7.96], "O85": [10.08, 7.45, 6.29], "O86": [6.79, 4.61, 1.56], "O87": [3.88, 4.59, 5.97], "O88": [6.04, 8.53, 10.32], "O89": [5.19, 0.34, 0.63], "O90": [4.09, 0.24, 2.92], "O91": [7.08, 8.35, 5.21], "O92": [0.41, 2.14, 4.32], "O93": [2.04, 8.68, 7.39], "O94": [2.98, 8.29, 2.2], "O95": [10.09, 1.34, 1.84], "O96": [8.33, 3.04, 3.17], "O97": [6.45, 2.78, 9.97], "O98": [4.09, 10.17, 8.88], "O99": [7.21, 8.49, 7.98], "O100": [10.36, 4.52, 8.72], "O101": [8.67, 7.4, 10.3], "O102": [3.35, 7.56, -0.3], "O103": [0.7, 4.76, 6.04], "O104": [5.34, 2.32, 7.24], "O105": [2.33, 3.29, 8.04], "O106": [1.25, 7.65, 9.76], "O107": [4.68, 4.48, 8.83], "O108": [9.48, 2.62, 10.47], "O109": [10.73, 7.66, 2.03], "Sn110": [6.01, 8.45, 6.64]}}, "gap_in_hse06_ev": 5.53, "gap_in_r2scan_ev": 4.41, "levels": [{"charges": "+1/0", "above_valence_edge_in_hse06_ev": 3.28, "below_conduction_edge_in_hse06_ev": 2.24, "above_valence_edge_in_r2scan_ev": 2.33}, {"charges": "0/−1", "above_valence_edge_in_hse06_ev": 2.7, "below_conduction_edge_in_hse06_ev": 2.82, "above_valence_edge_in_r2scan_ev": 1.87}, {"charges": "+1/−1", "above_valence_edge_in_hse06_ev": 2.99, "below_conduction_edge_in_hse06_ev": 2.53, "above_valence_edge_in_r2scan_ev": 2.1}], "vertical_levels": [{"from_charge": "+1", "to_charge": "0", "above_valence_edge_in_hse06_ev": 5.29, "below_conduction_edge_in_hse06_ev": 0.23}, {"from_charge": "0", "to_charge": "+1", "above_valence_edge_in_hse06_ev": 1.49, "below_conduction_edge_in_hse06_ev": 4.03}, {"from_charge": "0", "to_charge": "−1", "above_valence_edge_in_hse06_ev": 4.79, "below_conduction_edge_in_hse06_ev": 0.73}, {"from_charge": "−1", "to_charge": "0", "above_valence_edge_in_hse06_ev": 0.76, "below_conduction_edge_in_hse06_ev": 4.77}], "u_by_charge_in_hse06_ev": {"0": -0.58}, "states_in_hse06": [{"charge": "+1", "unpaired_electrons": 0, "lowest_of_the_charges_tried_at_fermi_levels": "below 2.99 eV", "formation_energy_in_r2scan_ev": 2.75, "correction_included_in_hse06_ev": 0.4, "bonds_of_the_added_Sn": "O at 1.93, O at 1.96, O at 1.99, O at 2.06, O at 2.28 Å", "unpaired_electrons_tried_in_either_method": [0], "starts": {"HSE06": 2, "r²SCAN": 7}, "largest_force_ev_per_angstrom": 0.016, "relaxed_positions_of_atoms_that_moved_over_0.15_angstrom": {"Al2": [4.63, 0.73, 7.65], "Al12": [8.27, 10.03, 8.16], "Al20": [8.39, 7.22, 3.92], "Al40": [7.24, 7.42, 9.54], "O48": [4.67, 10.2, 6.3], "O49": [7.06, 6.13, 4.43], "O63": [4.66, 7.37, 7.57], "O66": [3.15, 9.43, 4.65], "O71": [6.38, -0.22, 8.19], "O91": [6.94, 8.5, 5.23], "O99": [7.49, 8.27, 8.04], "Sn110": [5.94, 8.67, 6.87]}}, {"charge": "0", "unpaired_electrons": 1, "carriers": "on or beside the defect", "formation_energy_in_r2scan_ev": 5.09, "bonds_of_the_added_Sn": "O at 2.04, O at 2.06, O at 2.06, O at 2.19 Å", "atoms_with_most_spin": [{"atom": "Sn110", "spin": 0.41}, {"atom": "O63", "spin": 0.18, "from_the_added_atom_angstrom": 2.1, "bonds": "Al at 1.78, Al at 1.99, Sn at 2.06 Å"}, {"atom": "O91", "spin": 0.16, "from_the_added_atom_angstrom": 2.0, "bonds": "Al at 1.79, Al at 1.88, Sn at 2.04 Å"}], "unpaired_electrons_tried_in_either_method": [1], "starts": {"HSE06": 1, "r²SCAN": 12}, "largest_force_ev_per_angstrom": 0.008, "relaxed_positions_of_atoms_that_moved_over_0.15_angstrom": {"Al31": [2.63, 10.04, 6.33], "Al37": [4.39, 5.53, 7.49], "O48": [4.83, 10.2, 6.33], "O63": [4.64, 7.26, 7.85], "O91": [7.34, 8.34, 5.14], "Sn110": [5.84, 8.27, 6.51]}}, {"charge": "−1", "unpaired_electrons": 0, "carriers": "on or beside the defect", "lowest_of_the_charges_tried_at_fermi_levels": "above 2.99 eV", "formation_energy_in_r2scan_ev": 6.95, "correction_included_in_hse06_ev": -0.02, "bonds_of_the_added_Sn": "O at 1.98, O at 2.09, O at 2.20, Al at 2.85 Å", "unpaired_electrons_tried_in_either_method": [0, 2], "starts": {"HSE06": 1, "r²SCAN": 19}, "largest_force_ev_per_angstrom": 0.029, "relaxed_positions_of_atoms_that_moved_over_0.15_angstrom": {"Al1": [6.54, 3.66, 2.97], "Al5": [0.39, 8.92, 6.85], "Al11": [4.57, -0.01, 4.58], "Al13": [0.68, 6.24, 5.12], "Al14": [3.95, 5.38, 4.31], "Al15": [5.39, 4.96, 0.38], "Al20": [8.55, 7.13, 4.02], "Al22": [5.9, 6.86, 2.89], "Al31": [2.67, 10.07, 6.34], "O44": [9.9, 5.98, 3.99], "O46": [0.85, 10.43, 5.99], "O48": [4.55, 10.23, 6.28], "O49": [5.92, 5.19, 3.77], "O51": [5.62, 8.65, 2.21], "O52": [8.82, 8.88, 3.8], "O53": [2.3, 6.45, 4.45], "O56": [6.32, 3.16, 4.82], "O63": [4.93, 7.22, 7.35], "O66": [3.03, 9.48, 4.62], "O69": [4.64, 7.1, 4.18], "O71": [6.45, 0.05, 8.32], "O73": [6.26, -0.21, 4.1], "O78": [2.84, 0.87, 7.32], "O80": [7.66, 6.77, 2.51], "O85": [10.36, 7.58, 6.11], "O86": [6.81, 4.48, 1.38], "O91": [7.51, 6.55, 5.3], "O99": [7.5, 8.32, 8.01], "O101": [8.66, 7.42, 10.47], "Sn110": [6.33, 8.12, 6.28]}}]}